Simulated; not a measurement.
{"formula": "Y2O3", "space_group": "Ia-3", "property": "an insulator's band gap by Slater's half-occupation idea, a semilocal stand-in for GW", "method": {"name": "the DFT-1/2 method, starting from the crystal as relaxed in r²SCAN", "program": "VASP 6.6.1; Quantum ESPRESSO 7.5 for the free atoms' tabulated potentials", "run_in": "PBEsol-1/2", "in_general": "Ferreira, Marques and Teles's method (2008) adds to PBEsol the change in an atom's potential on losing half an electron, cut off to give the widest gap. It is self-consistent, without spin–orbit coupling. Against Tran and Blaha's measured gaps (2017), ours average 0.3 eV too wide for 32 semiconductors (at worst 1.0), and too narrow for five wide-gap oxides (0.5), seven wide-gap halides (1.0), and copper(I) oxide and halides (0.9). Quantum ESPRESSO's atomic code gives that change in the potential, and VASP the levels. Our own scripts trim the change, add it to the PAW data, choose the shells and radii, and find the band edges.", "caveats": ["Its base functional and its rule for d shells were kept here partly because the alternatives overshot measured gaps further, and this crystal may have been among those compared."]}, "values": {"band_gap_in_PBEsol-1/2_in_eV": 6.85, "excess_of_the_least_direct_gap_over_the_band_gap_in_PBEsol-1/2_in_eV": 0.04}, "structure": {"cell": {"a": 10.61}, "sites": [["Y", "8a", 0, 0, 0], ["Y", "24d", 0.2825, 0, 0.25], ["O", "48e", 0.0983, 0.1408, 0.6299]], "relaxed_in": "r²SCAN", "starting_structure": "a measured one from the Crystallography Open Database"}, "notes_on_the_results": {"notes": ["Band gap in PBEsol-1/2, by VASP, on the structure that r²SCAN gave: 6.85 eV, indirect, from a point near k = (0.6, 0, 0) to Γ. The least direct gap is 6.89 eV, at Γ. Here k is in the reciprocal axes of the conventional cell.", "In plain PBEsol, the valence top's projection on the atoms' orbitals is 97% O p. Half an electron was taken from O 2p.", "The radius was scanned on a coarser k-mesh, where plain PBEsol gives a gap of 4.04 eV. With O 2p's potential cut off at 1.45, 1.70 and 1.98 Å, the gap is 6.72, 6.84 and 6.30 eV, so 1.61 Å was taken, at the peak of a curve through those.", "With the correction, the projection is 97% O p at the valence top, and 39% Y s, 26% O s, 23% Y d and 11% O p at the conduction bottom. Only 32% of the bottom projects on the atoms' orbitals, so much of it lies outside their spheres, which those shares don't show.", "Band gap in r²SCAN itself, by our DFT code in the ground state: 4.67 eV, indirect, from a point near k = (0.53, 0, 0) to Γ."]}, "run_times": {"this_calculation": ["VASP, PBEsol-1/2 ground state and band-edge search, with the coarser runs that choose the correction (40 atoms, 3×3×3 k-mesh): 44 min on 16 vCPUs (AMD EPYC)."]}}